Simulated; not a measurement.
{"formula": "Ru3PtGa4", "space_group": "Pmmm", "property": "orbital make-up of the electronic states", "method": {"name": "r²SCAN, with Löwdin's projections of the states", "program": "our DFT code", "known_error": "In our tests on 61 crystals, our DFT code and VASP agreed within 0.05 eV on a centre and 1 point on a share nine times in ten, but another choice of orbitals often changes a share by 10 to 60% of itself, and typically moves a centre by 0.1 eV, or by 0.3 for an early metal's d and 0.7 for a metal's p."}, "notes": ["Our DFT code projects the states on free atoms' orbitals, made orthogonal by Löwdin's method, and our own script averages over energy, so counts and shares are approximate.", "A shell's centre is the mean energy of the middle 80% of its filled states, over all its element's atoms, and its marks are the means around their 10% and 90% points. Its count includes its share of the bonds, so a formally empty shell has one too.", "Energies are from the Fermi level, and states are counted down to −12 eV, or −17 for Ga 4s and Ga 4p. A shell may have gaps between its marks, so its centre is a mean and needn't be a level. Weight in a distant band can pull a mark far out, and the centre too.", "Densities of states are of both spins, and are converged to about 5%, except beside narrow peaks and in dips. Those at the Fermi level are averaged over about 0.1 eV, so beside a steep edge they take in its tail.", "The rest of the states lies in shells that aren't named, such as most elements' outer s, or in no orbital, as between the atoms. Most metals' empty p shells aren't projected on, so their neighbours' counts and shares take in part of that weight.", "These states are calculated without spin–orbit coupling, which would split Pt 5d."], "values": {"filled_shells": {"Ru 4d": {"electrons_per_atom": 7.5, "centre_eV": -2.07, "lower_mark_eV": -5.1, "upper_mark_eV": -0.5}, "Pt 5d": {"electrons_per_atom": 9.0, "centre_eV": -3.83, "lower_mark_eV": -6.3, "upper_mark_eV": -1.5}, "Ga 4s": {"electrons_per_atom": 0.9, "centre_eV": -7.66, "lower_mark_eV": -10.0, "upper_mark_eV": -4.3}, "Ga 4p": {"electrons_per_atom": 2.0, "centre_eV": -4.3, "lower_mark_eV": -8.4, "upper_mark_eV": -1.3}}, "states_at_the_fermi_level_per_eV_per_atom": 0.33, "mean_states_per_eV_per_atom_in_ranges_from_the_fermi_level": {"−1.5 to 0 eV": 0.95, "−0.3 to 0 eV": 0.63, "0 to 0.3 eV": 0.26, "0 to 1.5 eV": 0.24}, "shares_at_the_fermi_level_percent": {"Ru 4d": 67, "Ga 4p": 17, "Pt 5d": 6, "Ga 4s": 4, "the rest": 7}, "states_at_the_fermi_level_per_eV_per_atom_of_its_element": {"Ru 4d": 0.59, "Pt 5d": 0.16, "Ga 4s": 0.024, "Ga 4p": 0.11}}, "structure": {"cell": {"a": 3.073, "b": 4.213, "c": 8.479}, "sites": [["Ru", "1a", 0, 0, 0], ["Ru", "2r", 0, 0.5, 0.2572], ["Pt", "1c", 0, 0, 0.5], ["Ga", "1f", 0.5, 0.5, 0], ["Ga", "1h", 0.5, 0.5, 0.5], ["Ga", "2s", 0.5, 0, 0.2406]], "relaxed_in": "r²SCAN", "starting_structure": "a calculated one from the Alexandria database"}, "ground_state": {"method": "r²SCAN", "program": "our DFT code", "energy_above_hull_meV_per_atom": 12, "magnetic_order": "none"}, "notes_on_the_results": {"notes": ["Within 1.5 eV of the Fermi level the density of states, per eV and atom and averaged over about 0.1 eV, is highest (1.16) at the lower end of that range. Within 1.5 eV of the Fermi level it is lowest (0.17) at +0.80 eV.", "The remaining notes are on the crystal's structure and ground state.", "The crystal lies 12 meV per atom above another structure of this formula, one built by analogy with a form of Sc₄Ru₃Pt, in space group R-3m."]}, "run_times": {"this_property": ["Our DFT code, r²SCAN single point with density of states (8 atoms, 540 k-points, 2,688-point k-mesh for the density of states): 21 s on 16 vCPUs (AMD EPYC)."]}}